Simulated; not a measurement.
{"formula": "SrCd2Sb2", "space_group": "P-3m1", "property": "electronic permittivity and Born charges", "method": {"name": "HSE06 perturbation theory, with the ions held, on the structure from r²SCAN+rVV10", "program": "dft", "known_error": "In our tests of HSE06 on 19 crystals without moments, the electronic permittivity was typically 2% from the measured one, and at worst 35% too low."}, "notes": ["The indices and the reflectance, at normal incidence, hold well below the gap and above the vibrations, and the polarisability is by Clausius and Mossotti's relation. A single permittivity is a mean over directions, and the single index and the reflectance follow from the mean electronic permittivity. The principal indices are listed lowest first, and the birefringence is their spread.", "Tensors have x along a and y in the plane of a and b, and a Born tensor is that of the atom at its site's listed position, with a row for each direction of the field.", "The structure's stability wasn't tested in HSE06.", "The remaining notes are on the crystal's structure and ground state.", "The ground state's two gaps alone don't show whether spin–orbit coupling has inverted the bands.", "With spin–orbit coupling a gap in r²SCAN+rVV10 is usually too narrow, unless the bands are inverted, so it needn't be nearer the real one than the gap without."], "caution": "Some of these results are doubtful; see the notes after them.", "values": {"electronic_permittivity": 12.1, "refractive_index": 3.47, "principal_refractive_indices": [3.327, 3.544, 3.544], "birefringence": 0.216, "reflectance_below_the_gap": 0.306, "electronic_polarisability_Å3_per_formula_unit": 28.4, "electronic_permittivity_tensor": [[12.6, 0, 0], [0, 12.6, 0], [0, 0, 11.1]], "born_charges_e": [{"site": "Sr", "mean": 2.72, "tensor": [[2.38, 0, 0], [0, 2.38, 0], [0, 0, 3.4]]}, {"site": "Cd", "mean": 2.06, "tensor": [[2.23, 0, 0], [0, 2.23, 0], [0, 0, 1.71]]}, {"site": "Sb", "mean": -3.42, "tensor": [[-3.42, 0, 0], [0, -3.42, 0], [0, 0, -3.41]]}]}, "structure": {"cell": {"a": 4.723, "c": 7.816}, "sites": [["Sr", "1a", 0, 0, 0], ["Cd", "2d", "1/3", "2/3", 0.3691], ["Sb", "2d", "1/3", "2/3", 0.7496]], "relaxed_in": "r²SCAN+rVV10", "starting_structure": "a measured one from the Crystallography Open Database"}, "ground_state": {"method": "r²SCAN+rVV10", "program": "dft", "energy_above_hull_meV_per_atom": 0, "magnetic_order": "none"}, "notes_on_the_results": {"notes": ["Where the gap without exact exchange is narrow or closed, as it is here, HSE06's electronic permittivity can be far off.", "Spin–orbit coupling more than halves the gap in r²SCAN+rVV10, so these values, which leave it out, may be far off.", "The remaining notes are on the crystal's structure and ground state.", "In r²SCAN+rVV10, a gap as narrow as this crystal's is often half the real one, or less."]}, "run_times": {"this_property": ["HSE06 single point (5 atoms, 75 k-points): 8 s on 16 vCPUs (AMD EPYC).", "HSE06 DFPT permittivity and Born charges with their ground state (5 atoms, 75 k-points, 1,568-point non-uniform k-mesh for the field's response in a reduced basis, 18-point k-mesh for the exact exchange in that response): 7.1 min on 32 vCPUs (AMD EPYC).", "Together these used 3.8 vCPU-hours."]}}